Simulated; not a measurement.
{"formula": "ScZr2", "space_group": "C2/c", "property": "relaxed structure and formation energy", "method": {"name": "r²SCAN", "program": "dft", "known_error": "On alloys and other crystals with few anions or none in our tests, it missed measured formation enthalpies by 0.05 eV per atom and volumes by 1.5% on average. Its competing phases and elements may have used any of our builds. Put on one zero, their energies agreed within 0.13 meV per atom in nine of ten, but about one magnetic run in fifty ended in another state."}, "notes": ["A learned potential took the relaxation's first steps, and DFT finished it. No distortion of lower symmetry was looked for, except any that an order of spins or orbitals brings, so the crystal may be unstable against one.", "The hull is built from a list of measured and predicted phases of these elements, in the same method. Most of those were relaxed by a learned potential and then loosely by DFT, which in a few left the potential's cell as it was.", "In our tests the cohesive energies of 22 transition metals missed by 0.4 eV per atom on average, and a compound carries its elements' errors in proportion.", "The states at the Fermi level are averaged over about 0.1 eV.", "The formation energy is relative to hcp Sc (ferromagnetic in r²SCAN, unlike the real metal; the moments lower that metal by about 40 meV per Sc atom) and ω-Zr (lower in r²SCAN than its usual form)."], "structure": {"cell": {"a": 9.8, "b": 5.67, "c": 6.056, "beta": 122.29}, "sites": [["Sc", "4e", 0, 0.0886, 0.25], ["Zr", "8f", 0.1656, 0.4204, 0.7562]], "relaxed_in": "r²SCAN", "before_relaxation": {"source": "a calculated one from the Alexandria database", "space_group": "C2/c", "cell": {"a": 9.734, "b": 5.637, "c": 6.06, "beta": 122.02}, "sites": [["Sc", "4e", 0, 0.0881, 0.25], ["Zr", "8f", 0.1654, 0.4198, 0.7552]]}}, "values": {"formation_energy_eV_per_atom": -0.005, "energy_above_hull_meV_per_atom": 9, "cohesive_energy_eV_per_atom": 5.14, "band_gap_eV": 0.0, "states_at_fermi_level_per_eV_per_atom": 0.93, "unenhanced_sommerfeld_coefficient_mJ_per_K2_per_mol_of_atoms": 2.2, "density_g_per_cm3": 5.31, "volume_Å3_per_atom": 23.7, "magnetic_order": "none", "dimensions_of_bonding": 3, "is_polar": false, "nearest_neighbours_Å": {"Zr–Zr": 3.16, "Sc–Zr": 3.18}, "neighbours": {"Sc": "10 Zr at 3.18 to 3.30 Å and 2 Sc at 3.19 Å [anticuboctahedron]", "Zr": "7 Zr at 3.16 to 3.30 Å and 5 Sc at 3.18 to 3.30 Å [anticuboctahedron]"}, "lowest_mixture_of_other_formulas": [{"formula": "ScZr8", "space_group": "P6/mmm", "share_of_atoms": 0.75, "formation_energy_eV_per_atom": -0.02, "structure_is_by_analogy": true}, {"formula": "Sc", "share_of_atoms": 0.25}], "energy_above_that_mixture_meV_per_atom": 9}, "notes_on_the_results": {"notes": ["Another structure of this formula, one from OQMD in space group Cmcm, lies 1 meV per atom below the crystal, which counts as a tie, and has nearly the same volume.", "No lower state came from starting with parallel or opposed spins."]}, "run_times": {"relaxation_and_ground_state": ["The learned potential PET-MAD, first guess at the structure, which DFT may not use (6 atoms): 13 s on 4 vCPUs (Intel Xeon).", "r²SCAN single point, 11 runs (6 atoms): from 7 s (4×4×4 k-mesh, spin-polarised) to 29 s (648 k-points) on 4 vCPUs, summing to 3.2 min.", "r²SCAN single point, 7 runs (spin-polarised, light settings): from 9 s to 20 s (both of those: 12 atoms, 120 k-points) on 16 vCPUs (AMD EPYC), summing to 91 s.", "r²SCAN relaxation (6 atoms, 288 k-points, 5 steps): 11 s on 16 vCPUs (AMD EPYC).", "r²SCAN single point with band energies (6 atoms, 336 k-points, bands at 434 k-points): 10 s on 16 vCPUs (AMD EPYC).", "Together these used 44 vCPU-minutes."]}}